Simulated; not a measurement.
{"formula": "K3La2YO6", "space_group": "C2/m", "property": "Bader charges", "method": {"name": "r²SCAN, with Bader's analysis of the density", "program": "our DFT code", "known_error": "In our tests on over 100 crystals, our DFT code's and VASP's mean charges of an element differed by 0.01 e in the median, and by about 0.3 e at most, in perchlorates, where our DFT code's match a calculation with all the electrons."}, "notes": ["A Bader charge is not an oxidation state: in a salt it's usually smaller, and in an alloy it also counts how the atoms share the space.", "Our own script averages the atoms' charges, and gives any maximum of the density on a bond between two like atoms of a non-metal or metalloid to those atoms.", "The remaining notes are on the crystal's structure and ground state.", "The gap in r²SCAN is typically 20 to 30% too narrow, by our tests."], "structure": {"cell": {"a": 6.284, "b": 10.889, "c": 6.556, "beta": 108.62}, "sites": [["K", "2a", 0, 0, 0], ["K", "4g", 0, 0.3367, 0], ["La", "4h", 0, 0.1668, 0.5], ["Y", "2d", 0, 0.5, 0.5], ["O", "4i", 0.2451, 0, 0.6902], ["O", "8j", 0.2226, 0.3409, 0.6911]], "relaxed_in": "r²SCAN", "starting_structure": "a calculated one from the Alexandria database"}, "values": {"mean_charges_e": {"K": 0.81, "La": 2.04, "Y": 2.17, "O": -1.44}, "mean_basin_volumes_Å3": {"K": 19.6, "La": 19.2, "Y": 13.0, "O": 17.0}}, "ground_state": {"method": "r²SCAN", "program": "our DFT code", "energy_above_hull_meV_per_atom": 9, "magnetic_order": "none"}, "run_times": {"this_property": ["Our DFT code, r²SCAN single point with Bader charges (12 atoms, 192 k-points): 38 s on 4 vCPUs (Intel Xeon)."]}}